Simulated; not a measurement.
{"formula": "Pd5CdAs", "space_group": "P4/mmm", "property": "orbital make-up of the electronic states", "method": {"name": "r²SCAN, with Löwdin's projections of the states", "program": "our DFT code", "known_error": "In our tests on 61 crystals, our DFT code and VASP agreed within 0.05 eV on a centre and 1 point on a share nine times in ten, but another choice of orbitals often changes a share by 10 to 60% of itself, and typically moves a centre by 0.1 eV, or by 0.3 for an early metal's d and 0.7 for a metal's p."}, "notes": ["Our DFT code projects the states on free atoms' orbitals, made orthogonal by Löwdin's method, and our own script averages over energy, so counts and shares are approximate.", "A shell's centre is the mean energy of the middle 80% of its filled states, over all its element's atoms, and its marks are the means around their 10% and 90% points. Its count includes its share of the bonds, so a formally empty shell has one too.", "In our tests against measurement (in arXiv:1505.05245 and arXiv:2007.11150), r²SCAN put the d states of Zn and Cd 1.6 to 3.2 eV too high.", "Energies are from the Fermi level, and states are counted down to −12 eV, or −17 for Cd 4d, As 4s and As 4p. A shell may have gaps between its marks, so its centre is a mean and needn't be a level. Weight in a distant band can pull a mark far out, and the centre too.", "Densities of states are of both spins, and are converged to about 5%, except beside narrow peaks and in dips. Those at the Fermi level are averaged over about 0.1 eV, so beside a steep edge they take in its tail.", "The rest of the states lies in shells that aren't named, such as most elements' outer s, or in no orbital, as between the atoms. Most metals' empty p shells aren't projected on, so their neighbours' counts and shares take in part of that weight."], "values": {"filled_shells": {"Pd 4d": {"electrons_per_atom": 9.3, "centre_eV": -2.59, "lower_mark_eV": -4.6, "upper_mark_eV": -1.0}, "Cd 4d": {"electrons_per_atom": 10.0, "centre_eV": -8.49, "lower_mark_eV": -8.6, "upper_mark_eV": -8.0}, "As 4s": {"electrons_per_atom": 1.6, "centre_eV": -12.13, "lower_mark_eV": -12.8, "upper_mark_eV": -5.0}, "As 4p": {"electrons_per_atom": 3.4, "centre_eV": -4.8, "lower_mark_eV": -6.2, "upper_mark_eV": -0.8}}, "states_at_the_fermi_level_per_eV_per_atom": 0.29, "mean_states_per_eV_per_atom_in_ranges_from_the_fermi_level": {"−1.5 to 0 eV": 1.08, "−0.3 to 0 eV": 0.41, "0 to 0.3 eV": 0.26, "0 to 1.5 eV": 0.27}, "shares_at_the_fermi_level_percent": {"Pd 4d": 47, "As 4p": 19, "As 4s": 2, "Cd 4d": 1, "the rest": 30}, "states_at_the_fermi_level_per_eV_per_atom_of_its_element": {"Pd 4d": 0.19, "Cd 4d": 0.016, "As 4s": 0.048, "As 4p": 0.4}}, "structure": {"cell": {"a": 4.005, "c": 7.043}, "sites": [["Pd", "1a", 0, 0, 0], ["Pd", "4i", 0, 0.5, 0.2896], ["Cd", "1c", 0.5, 0.5, 0], ["As", "1b", 0, 0, 0.5]], "relaxed_in": "r²SCAN", "starting_structure": "a calculated one from the Materials Project"}, "ground_state": {"method": "r²SCAN", "program": "our DFT code", "energy_above_hull_meV_per_atom": 0, "magnetic_order": "none"}, "notes_on_the_results": {"notes": ["Within 1.5 eV of the Fermi level the density of states, per eV and atom and averaged over about 0.1 eV, is highest (2.68) at the lower end of that range. Within 1.5 eV of the Fermi level it is lowest (0.19) at +0.50 eV."]}, "run_times": {"this_property": ["Our DFT code, r²SCAN single point with density of states (7 atoms, 405 k-points, 2,560-point k-mesh for the density of states): 38 s on 4 vCPUs (AMD EPYC)."]}}